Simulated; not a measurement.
{"formula": "CaSe", "space_group": "P6_3/mmc", "property": "Bader charges", "method": {"name": "r²SCAN+rVV10, with Bader's analysis of the density", "program": "our DFT code", "known_error": "In our tests on over 100 crystals, our DFT code's and VASP's mean charges of an element differed by 0.01 e in the median, and by about 0.3 e at most, in perchlorates, where our DFT code's match a calculation with all the electrons."}, "notes": ["A Bader charge is not an oxidation state: in a salt it's usually smaller, and in an alloy it also counts how the atoms share the space.", "Our own script averages the atoms' charges, and gives any maximum of the density on a bond between two like atoms of a non-metal or metalloid to those atoms.", "The remaining notes are on the crystal's structure and ground state.", "The gap in r²SCAN+rVV10 is typically 20 to 30% too narrow, by our tests."], "values": {"mean_charges_e": {"Ca": 1.49, "Se": -1.49}, "mean_basin_volumes_Å3": {"Ca": 13.9, "Se": 38.4}}, "structure": {"cell": {"a": 4.111, "c": 7.138}, "sites": [["Ca", "2a", 0, 0, 0], ["Se", "2c", "1/3", "2/3", 0.25]], "relaxed_in": "r²SCAN+rVV10", "starting_structure": "a calculated one from the Alexandria database"}, "ground_state": {"method": "r²SCAN+rVV10", "program": "our DFT code", "energy_above_hull_meV_per_atom": 79, "magnetic_order": "none"}, "notes_on_the_results": {"notes": ["The remaining notes are on the crystal's structure and ground state.", "The crystal lies 79 meV per atom above another structure of this formula, a measured one (COD 9008607) in space group Fm-3m."]}, "run_times": {"this_property": ["Our DFT code, r²SCAN+rVV10 single point with Bader charges (4 atoms, 486 k-points): 7 s on 4 vCPUs (AMD EPYC)."]}}